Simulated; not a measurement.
{"formula": "LiSr2YTe4", "space_group": "P2/m", "property": "refractive index and optical absorption", "method": {"name": "r²SCAN+rVV10 by independent particles, moved to HSE06's gap, without excitons, local fields, phonons or spin–orbit coupling", "program": "dft", "known_error": "In our tests on 54 crystals with direct gaps over 1.2 eV, it missed the refractive index measured below the gap by 3% on average, while Abbe numbers were about a quarter too high, and absorption near the edge was often only half the measured."}, "notes": ["If p, d or f levels of Te form a band edge, spin–orbit coupling mixes them, which can brighten a weak or forbidden transition, though not one that parity forbids.", "The onsets share the error of HSE06's gap. In our tests on 150 semiconductors to which it gave 1 to 4 eV, HSE06 missed the measured gap by 0.3 eV on average, and was up to about 1 eV too narrow in ionic ones.", "The remaining notes are on the crystal's structure and ground state.", "Without spin–orbit coupling, a narrow gap in r²SCAN+rVV10 of a compound of Sb, Te, Hg or Tl can be too wide as well as too narrow.", "With spin–orbit coupling a gap in r²SCAN+rVV10 is usually too narrow, so it needn't be nearer the real one than the gap without."], "caution": "Some of these results are doubtful; see the notes after them.", "structure": {"cell": {"a": 7.812, "b": 4.53, "c": 7.806, "beta": 108.91}, "sites": [["Li", "1a", 0, 0, 0], ["Sr", "1e", 0.5, 0.5, 0], ["Sr", "1g", 0.5, 0, 0.5], ["Y", "1f", 0, 0.5, 0.5], ["Te", "2m", 0.227, 0, 0.7438], ["Te", "2n", 0.2282, 0.5, 0.2461]], "relaxed_in": "r²SCAN+rVV10", "starting_structure": "a calculated one from the Alexandria database"}, "values": {"refractive_index_at_long_wavelengths": 2.54, "electronic_permittivity": 6.47, "refractive_index_at_589_nm": 2.82, "refractive_index_at_589_nm_by_polarisation": {"at 45° from c": 2.76, "along b": 2.82, "at 26° from a": 2.89}, "birefringence_at_long_wavelengths": 0.077, "birefringence_at_589_nm": 0.129, "abbe_number": null, "onset_of_direct_absorption_at_1_per_μm_eV": 2.67, "onset_above_band_gap_eV": 1.14, "onset_of_direct_absorption_at_10_per_μm_eV": 2.87, "direct_absorption_at_589_nm_per_μm": 0.3, "efficiency_of_an_ideal_solar_cell_0.5_μm_thick_by_direct_absorption_percent": 9.8}, "ground_state": {"method": "r²SCAN+rVV10", "program": "dft", "energy_above_hull_meV_per_atom": 47, "magnetic_order": "none"}, "notes_on_the_results": {"notes": ["Every transition is moved up by 0.36 eV, which makes the least direct gap 1.53 eV, as in HSE06. That is also its band gap.", "The transition across r²SCAN+rVV10's least direct gap, at Γ, is weak: its Kane energy 2|p|²/m is 0.08 eV, as a mean over polarisations. That is summed over the 2 transitions within about 0.03 eV of the lowest. The first transition at that point whose mean Kane energy is 1 eV or more lies 1.23 eV higher.", "Direct absorption that is under 1 per μm, but can still matter in a thick piece, begins at the least direct gap of 1.53 eV.", "The polarisations' onsets lie close together: their spread, from where one reaches 1 per μm to where all do, is 0.03 eV.", "Up to 9 eV, the mean ε₂, smoothed by 0.1 eV, has peaks of 7.6 at 3.4 eV and 9.9 at 5.5 eV.", "Light of 589 nm lies above the direct gap, so the index there is the real part of a complex one, which we haven't tested and which can change fast with the wavelength. The mean index rises by 0.3237 from 656 to 486 nm, for an Abbe number of 5.6, which doesn't count, since the crystal absorbs at or near those wavelengths.", "Sunlight (AM1.5G) offers 28.1 mA/cm² above the band gap of 1.53 eV, of which a film 500 nm thick on a mirror, with no reflection at its front, absorbs 8.9. With only the radiative loss of a perfect absorber with that gap, a film's efficiency would be 9.8%.", "Spin–orbit coupling, which is left out, narrows the least direct gap by 0.30 eV, and may move the onsets by as much. The absorption at 589 nm could then be much stronger. A solar cell's efficiency could be far from this one."]}, "run_times": {"this_property": ["HSE06 single point with band energies (8 atoms, 54 k-points, bands at 4 k-points): 28 s on 16 vCPUs (Intel Xeon).", "r²SCAN+rVV10 single point with independent-particle optics (8 atoms, 54 k-points, 110 bands, k·p interpolation between the k-points): 99 s on 4 vCPUs (Intel Xeon).", "r²SCAN+rVV10 single point with independent-particle optics (8 atoms, 54 k-points, 1 k-point for the optics, 29 empty bands): 46 s on 4 vCPUs (Intel Xeon).", "Together these used 17 vCPU-minutes."]}}